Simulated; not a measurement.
{"formula": "UCr6P4", "space_group": "P-6m2", "property": "Bader charges", "method": {"name": "r²SCAN, with Bader's analysis of the density", "program": "our DFT code", "known_error": "In our tests on over 100 crystals, our DFT code's and VASP's mean charges of an element differed by 0.01 e in the median, and by about 0.3 e at most, in perchlorates, where our DFT code's match a calculation with all the electrons."}, "notes": ["Sites are numbered by element in the order of the structure's list, and are given only where an element's atoms differ by 0.05 e or more.", "A Bader charge is not an oxidation state: in a salt it's usually smaller, and in an alloy it also counts how the atoms share the space.", "Our own script averages the atoms' charges, and gives any maximum of the density on a bond between two like atoms of a non-metal or metalloid to those atoms.", "Electrons between the atoms, as in an electride, count as an atom's unless the density has a maximum there.", "The values leave out spin–orbit coupling.", "The remaining notes are on the crystal's structure and ground state.", "r²SCAN puts the magnetic metals Cr, Fe and Co too low in energy beside many of their compounds, so one that has been made can seem unstable, most of all where that element is among its competing phases.", "A partly filled 5f shell has several states in r²SCAN, and a calculation can end in one that is up to 0.1 eV per atom above the lowest, with another gap and another ranking of the magnetic orders. In our tests, r²SCAN's volumes for metals with moments on uranium ran from 4% too small to 7% too large.", "DFT can miss strong correlation in the 5f bands of uranium, so the real states at the Fermi level may be quite different.", "r²SCAN can give a metal moments that are too large, or that the real one lacks, and can choose the wrong order."], "caution": "The crystal's structure or ground state is in some doubt; see the notes after the results.", "structure": {"cell": {"a": 7.05, "c": 3.556}, "sites": [["U", "1a", 0, 0, 0], ["Cr", "3j", 0.5364, 0.4636, 0], ["Cr", "3k", 0.2042, 0.7958, 0.5], ["P", "1c", "1/3", "2/3", 0], ["P", "3k", 0.8149, 0.1851, 0.5]], "relaxed_in": "r²SCAN", "starting_structure": "a calculated one from the Materials Project"}, "values": {"mean_charges_e": {"U": 1.43, "Cr": 0.71, "P": -1.43}, "charges_of_unlike_sites_e": {"Cr1": 0.79, "Cr2": 0.63, "P1": -1.59, "P2": -1.37}, "mean_basin_volumes_Å3": {"U": 19.0, "Cr": 10.8, "P": 17.4}}, "ground_state": {"method": "r²SCAN", "program": "our DFT code", "energy_above_hull_meV_per_atom": 23, "magnetic_order": "antiferromagnetic"}, "notes_on_the_results": {"notes": ["The remaining notes are on the crystal's structure and ground state.", "The ground state's moments on uranium are the spins alone, without the orbital moments that spin–orbit coupling brings. The real moments on uranium, and their order, may be quite different, and in many such metals they vanish.", "In its magnetic order, a distortion shifts atoms by up to 0.06 Å, which is averaged out in the structure that is given."]}, "run_times": {"this_property": ["Our DFT code, r²SCAN single point with Bader charges (22 atoms, 336 k-points, spin-polarised): 6.6 min on 16 vCPUs (AMD EPYC)."]}}